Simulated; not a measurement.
{"formula": "MgCr2S4", "space_group": "Fd-3m", "property": "band gap and magnetic moments under pressure", "method": {"name": "r²SCAN, from cells of slightly less and more volume with the shape and atoms relaxed, at 0 K", "program": "dft", "known_error": "In our tests of r²SCAN on nine mostly stiff crystals without moments, the gap's dE/d ln V was on average 1.0 eV from the measured one and its dE/dP 7 meV per GPa, though a soft crystal's error per GPa can be many times that, and those tests say nothing of a magnet's slopes."}, "notes": ["The remaining notes are on the crystal's structure and ground state.", "r²SCAN can choose the wrong magnetic order, or give one to a crystal that really has none."], "caution": "Some of these results are doubtful; see the notes after them.", "structure": {"origin_choice": 2, "cell": {"a": 10.179}, "sites": [["Mg", "8a", 0.125, 0.125, 0.125], ["Cr", "16d", 0.5, 0.5, 0.5], ["S", "32e", 0.2626, 0.2626, 0.2626]], "relaxed_in": "r²SCAN", "starting_structure": "a calculated one from the Materials Project"}, "values": {"gap_slope_with_pressure_meV_per_GPa": -5.3, "gap_slope_with_log_volume_eV": 0.47, "least_direct_gap_slope_with_log_volume_eV": 1.05, "log_moment_slope_with_log_volume": 0.37, "hydrostatic_bulk_modulus_GPa": 88.5}, "ground_state": {"method": "r²SCAN", "program": "dft", "energy_above_hull_meV_per_atom": 0, "band_gap_eV": 1.69, "magnetic_order": "ferromagnetic"}, "notes_on_the_results": {"notes": ["With 2% less and more volume (steps of 0.02 in ln V), and the shape and atoms relaxed, in the same magnetic order, the pressure changes by +1.85 and −1.69 GPa, which is a bulk modulus of 88.5 GPa.", "The r²SCAN gap changes by −11 meV when squeezed and by +8 meV when stretched, so dE/d ln V is 0.47 eV and dE/dP is −5.3 meV per GPa.", "The least direct gap changes by −22 meV when squeezed and by +20 meV when stretched, so its dE/d ln V is 1.05 eV and its dE/dP is −11.9 meV per GPa.", "The integral of the spin density's size, which is 0.97 μB per atom, changes by −0.72% when squeezed and by +0.75% when stretched, so d ln m/d ln V is 0.37. The net moment doesn't change.", "A slope of under 1 eV in the volume is within the method's error, so even its sign is unsure.", "The remaining notes are on the crystal's structure and ground state.", "Without a U, the gap in r²SCAN of a compound with moments on an open d shell can be several times too narrow."]}, "run_times": {"this_property": ["r²SCAN relaxation in a fixed cell, 3 runs (14 atoms, 6×6×6 k-mesh, spin-polarised): from 8 s (1 step) to 15 s (3 steps) on 16 vCPUs (AMD EPYC), summing to 37 s.", "r²SCAN single point with band energies, 3 runs (14 atoms, 6×6×6 k-mesh, bands at 10 k-points, spin-polarised): 17 to 23 s each on 4 vCPUs (AMD EPYC), summing to 58 s.", "Together these used 14 vCPU-minutes."]}}